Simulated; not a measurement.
{"formula": "PtCu2Au", "space_group": "Pmmm", "property": "Bader charges", "method": {"name": "r²SCAN, with Bader's analysis of the density", "program": "our DFT code", "known_error": "In our tests on over 100 crystals, our DFT code's and VASP's mean charges of an element differed by 0.01 e in the median, and by about 0.3 e at most, in perchlorates, where our DFT code's match a calculation with all the electrons."}, "notes": ["A Bader charge is not an oxidation state: in a salt it's usually smaller, and in an alloy it also counts how the atoms share the space.", "Our own script averages the atoms' charges, and gives any maximum of the density on a bond between two like atoms of a non-metal or metalloid to those atoms.", "Electrons between the atoms, as in an electride, count as an atom's unless the density has a maximum there.", "The values leave out spin–orbit coupling."], "values": {"mean_charges_e": {"Pt": -0.46, "Cu": 0.38, "Au": -0.31}, "mean_basin_volumes_Å3": {"Pt": 17.3, "Cu": 10.5, "Au": 17.6}}, "structure": {"cell": {"a": 2.827, "b": 3.509, "c": 5.629}, "sites": [["Pt", "1a", 0, 0, 0], ["Cu", "2t", 0.5, 0.5, 0.2393], ["Au", "1c", 0, 0, 0.5]], "relaxed_in": "r²SCAN", "starting_structure": "a calculated one from the Alexandria database"}, "ground_state": {"method": "r²SCAN", "program": "our DFT code", "energy_above_hull_meV_per_atom": 0, "magnetic_order": "none"}, "run_times": {"this_property": ["Our DFT code, r²SCAN single point with Bader charges (4 atoms, 3,780 k-points): 32 s on 4 vCPUs (AMD EPYC)."]}}